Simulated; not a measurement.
{"subject": "A step of wet etching: the Si–Si bond of SiH₂(OH)–SiH₂F, attacked in water by HO₂⁻, as an oxidant, with 3 further water molecules", "context": "The cluster is a free molecule that stands for one site of silicon, with no lattice to hold it. The etchant is met in the SC-1 clean. Clusters and etchants are crossed systematically, so this needn't be a workable etch, and one step's rate isn't a film's etch rate.", "cluster_smiles": "O[SiH2:1][SiH2:2]F", "etchant_smiles": "[O-:3][OH:4]", "numbered_atoms": "1 is the centre, 2 leaves it, and 3 or an atom like it attacks, and parts from 4. Protons on N, O, S and halogens are free to move, so the names are of the starting forms.", "total_charge": -1, "method": {"search": "A learned potential (OrbMol-v2), with a correction for the solvent that we fitted to DFT, searched at random for the complexes, intermediates and saddles, with protons passing directly or by way of the other molecules. It kept only paths on which the named etchant breaks the named bond, though a water may bind the centre too, and which leave the cluster's other bonds whole. So an attack by another of the molecules, on another bond or on a capping group may be faster. Most of that search ran on a quicker network that we taught to copy the potential, which then refined the lowest. All structures are closed shells, so no path by way of radicals, or of the solid's own electrons and holes, was searched.", "structures_and_vibrations": "B3LYP-D4 in PySCF, in a C-PCM continuum of water with SMD's radii (but at least 2 Å for metals), then converged the lowest candidates, followed each saddle downhill to both its ends by relaxations in short steps, and gave the vibrations, by differences of its forces. Its basis is def2-SVP on H to F, and def2-TZVP on heavier atoms without the main groups' f functions, with diffuse functions on N, chalcogens and halogens. Every structure, vibration and energy here is from DFT or beyond. ", "energies": "Final energies are single points by PySCF, in the def2-TZVPD basis with density fitting, in SMD's continuum of water at 25 °C, with SMD18's radii for Br and I and at least 2 Å for each metal. Elements past Kr have def2's scalar-relativistic core potentials, and there is no other relativity, no spin–orbit coupling and no counterpoise correction. The second continuum is C-PCM, with 1.2 times the van der Waals radii (1.32 Å for H, and at least 2.4 Å for metals) and no surface tensions. The values in a vacuum are on the same structures. There most ions with two or more negative charges don't bind their last electrons, which only the basis holds in. CCSD(T) is a composite estimate of its basis limit in a vacuum, with ωB97M-V's solvation energy added: Hartree–Fock in quadruple zeta, MP2's correlation extrapolated from triple and quadruple zeta (both by PySCF), and Psi4's DLPNO-CCSD(T) less its local MP2 in triple zeta, with its normal cut-offs, but for a tight one on pairs and looser ones on triples. The bases are jun-cc-pV(n+d)Z for H, B to F and Al to Cl, cc-pwCVnZ for the d block, and aug-cc-pwCVnZ less its highest diffuse shell for the heavier p block, with core potentials from Cu on. The d block's outer cores and the heavier p block's d shells are correlated, and other cores are frozen. On 14 small reactions of ours, the local approximation was 0.014 eV (0.6% of their mean size) from canonical CCSD(T) on average, and at most 0.04 eV (3%), and bound every complex a little too weakly.", "charges_and_bond_orders": "Charges, Wiberg's bond orders (both in intrinsic atomic orbitals) and frontier levels are ωB97M-V's in SMD. Atoms are numbered by their lines in that point's own structure, and angles are in degrees.", "free_energies": "A free energy adds to each method's energy the zero-point and thermal terms of a rigid rotor and harmonic oscillator, with Grimme's free-rotor entropy for soft modes, at 1 mol/L. Each state is the lowest arrangement that was found for it, with no symmetry number or entropy of conformers, so values are for one bond. Changes of conformer and of hydrogen bonds, the moves of protons away from an intermediate's centre or within the reactants' and products' complexes, and a metal's uptake of water are all taken to be fast.", "barriers_and_rates": "The barrier is the largest rise in free energy along the path, from the separate reactants, their complex, or any intermediate that is reached before that rise's top. B3LYP-D4, with estimated thermal terms, judges which minima off the path are so reached. But where such a minimum seemed deep enough to raise the barrier, and its way in lay within about 30 kJ/mol of that top, ωB97M-V at 25 °C settles it for all methods. Every method's barrier is along the path that is lowest by ωB97M-V, which needn't be its own lowest. Rates are Eyring's, with no tunnelling or recrossing. The continuum is that of pure water at 25 °C at every temperature, which is a rough stand-in for a hot or concentrated bath, and its own entropy is counted in the energy. Bringing molecules together costs a gas's entropy here, so a barrier from the separate reactants probably grows too fast with temperature, by roughly 15 kJ/mol in 100 K, and these rates give no reliable activation energy."}, "known_errors": "These calculations missed their check against measurements, in every method. On 31 measured rates of molecules in water, ωB97M-V's barriers are 13 kJ/mol (17%) off on average, which is over a hundredfold in rate. It orders 49 of 53 clearly different pairs of molecules' rates rightly, but its differences are about as far off as the measured ones are large. Against 19 etch rates of Si, Ge and their compounds, each taken as one site's barrier, it's 27 kJ/mol (30%) off, and orders only 16 of 21 clear pairs rightly, so it doesn't predict selectivities. Its 22 activation energies are 30 kJ/mol (51%) too low on average. No molecule tested an oxidation, fluoride's attack on Si, or any bond of Si or Ge but Si–O, and nothing tested HfO₂, ZrO₂, a low-k film or any III–V compound but AlN. For Si–Si and Si–H bonds, ωB97M-V's barriers are 4 kJ/mol (5%) off on average against five etch rates of silicon, in baths with no oxidant. In our oxidations by peroxides, ωB97M-V is on average 14 kJ/mol (about 12% of the barrier) above CCSD(T) at 100 highest saddles whose O–O is over 1.7 Å, by up to 49, but on average level with it at 292 shorter ones. So a barrier with a long O–O is probably too high, and its choice between two mechanisms with unlike O–O lengths is unreliable. The products' complex is the lowest oxidised form that was found, which may lie further steps beyond the last saddle. In our own tests, three new searches in place of the one, with an earlier and less thorough way of following them up, moved 102 barriers by 4 kJ/mol (6%) on average, 13 of them by over 10, and by at most 26. Converging and vibrating the structures again in a triple-zeta basis on every atom moved 21 smaller cases' barriers by 1.2 kJ/mol (1.4%) on average, and by at most 4. The forces leave out the grid's response. Adding it, on a finer grid, moved 34 structures' free energies by 0.3 kJ/mol on average (0.4% of a typical barrier), and by at most 3.", "separate_reactants": {"about": "The zero of every level is the cluster alone at 1 mol/L, and the etchant together with its waters at 1 mol/L, each in the continuum. The etchant's waters are arranged as in a further search, for forms with fewer hydrogen bonds, whose softer vibrations lower the free energy. ", "cluster": {"centre": "Si2", "centre's_charge": 0.85, "centre's_neighbours": [{"atoms": "Si2–Si3", "group": "SiH₂(F), which leaves", "length_ang": 2.351, "bond_order": 0.95, "charge": 0.91}, {"atoms": "Si2–O1", "group": "OH", "length_ang": 1.664, "bond_order": 0.76, "charge": -0.91, "hydrogen_bonds_accepted": 0, "angle_from_the_leaving_atom": 106}, {"atoms": "Si2–H6", "group": "H", "length_ang": 1.488, "bond_order": 0.9, "charge": -0.17, "angle_from_the_leaving_atom": 109}, {"atoms": "Si2–H7", "group": "H", "length_ang": 1.487, "bond_order": 0.91, "charge": -0.17, "angle_from_the_leaving_atom": 111}], "highest_filled_eV": -10.181, "lowest_empty_eV": 0.688}, "etchant_with_its_waters": {"molecules": "HO₂⁻ + 3 H₂O", "highest_filled_eV": -8.871, "imaginary_modes_counted_as_real_per_cm": ["54i"]}}, "mechanism": "oxidation in several steps", "lowest_path_found": [{"point": "the reactants' complex", "molecules": "Si₂H₄OF⁻ + H₂O₂ + 3 H₂O", "free_energy_at_25_C_kJ_per_mol": {"ωB97M-V": -5.5, "PBE0-D3(BJ)": -9.0, "r²SCAN-D4": -13.0, "LC-ωPBE-D3(BJ)": -2.2, "CCSD(T)": -1.8, "ωB97M-V in C-PCM": -15.0}, "energy_without_thermal_terms_by_ωB97M-V_kJ_per_mol": -78.6, "centre": "Si2", "centre's_charge": 0.83, "centre's_neighbours": [{"atoms": "Si2–Si3", "group": "SiH₂(F), which leaves", "length_ang": 2.363, "bond_order": 0.92, "charge": 0.82}, {"atoms": "Si2–O1", "group": "O", "length_ang": 1.62, "bond_order": 0.87, "charge": -1.02, "hydrogen_bonds_accepted": 3, "angle_from_the_leaving_atom": 114}, {"atoms": "Si2–H11", "group": "H", "length_ang": 1.499, "bond_order": 0.88, "charge": -0.2, "angle_from_the_leaving_atom": 106}, {"atoms": "Si2–H12", "group": "H", "length_ang": 1.499, "bond_order": 0.88, "charge": -0.2, "angle_from_the_leaving_atom": 106}], "imaginary_modes_counted_as_real_per_cm": ["40i"]}, {"point": "saddle 1", "what": "Between the two ends of its descents, Si3–O5 forms, H10 moves from O7 to O1 and H17 moves from O5 to O7.", "unstable_mode_per_cm": "1072i", "that_mode_mostly_changes": ["O5–H17", "O7–H17", "O1–H10", "O7–H10"], "free_energy_at_25_C_kJ_per_mol": {"ωB97M-V": 16.4, "PBE0-D3(BJ)": 5.7, "r²SCAN-D4": -3.6, "LC-ωPBE-D3(BJ)": 13.7, "CCSD(T)": 27.6, "ωB97M-V in C-PCM": 9.1}, "energy_without_thermal_terms_by_ωB97M-V_kJ_per_mol": -49.3, "centre": "Si2", "centre's_charge": 0.78, "centre's_neighbours": [{"atoms": "Si2–Si3", "group": "SiH₂(F)(O), which leaves", "length_ang": 2.365, "bond_order": 0.92, "charge": 0.84}, {"atoms": "Si2–O1", "group": "O", "length_ang": 1.644, "bond_order": 0.8, "charge": -0.98, "hydrogen_bonds_accepted": 3, "angle_from_the_leaving_atom": 115}, {"atoms": "Si2–H11", "group": "H", "length_ang": 1.496, "bond_order": 0.91, "charge": -0.18, "angle_from_the_leaving_atom": 109}, {"atoms": "Si2–H12", "group": "H", "length_ang": 1.498, "bond_order": 0.9, "charge": -0.19, "angle_from_the_leaving_atom": 107}], "other_changing_bonds": [{"atoms": "O1–H10", "length_ang": 1.278, "bond_order": 0.36}, {"atoms": "Si3–O5", "length_ang": 2.062, "bond_order": 0.33}, {"atoms": "O5–H17", "length_ang": 1.216, "bond_order": 0.42}, {"atoms": "O7–H10", "length_ang": 1.151, "bond_order": 0.48}, {"atoms": "O7–H17", "length_ang": 1.205, "bond_order": 0.43}]}, {"point": "intermediate 1", "what": "an intermediate with the bond whole", "molecules": "Si₂H₆O₃F⁻ + 3 H₂O", "free_energy_at_25_C_kJ_per_mol": {"ωB97M-V": -24.1, "PBE0-D3(BJ)": -23.3, "r²SCAN-D4": -27.9, "LC-ωPBE-D3(BJ)": -18.9, "CCSD(T)": -16.1, "ωB97M-V in C-PCM": -33.2}, "energy_without_thermal_terms_by_ωB97M-V_kJ_per_mol": -107.1, "centre": "Si2", "centre's_charge": 0.75, "centre's_neighbours": [{"atoms": "Si2–Si3", "group": "SiH₂(F)(O), which leaves", "length_ang": 2.366, "bond_order": 0.9, "charge": 0.89}, {"atoms": "Si2–O1", "group": "OH", "length_ang": 1.681, "bond_order": 0.71, "charge": -0.91, "hydrogen_bonds_accepted": 1, "angle_from_the_leaving_atom": 116}, {"atoms": "Si2–H11", "group": "H", "length_ang": 1.492, "bond_order": 0.93, "charge": -0.17, "angle_from_the_leaving_atom": 113}, {"atoms": "Si2–H12", "group": "H", "length_ang": 1.495, "bond_order": 0.9, "charge": -0.19, "angle_from_the_leaving_atom": 110}]}, {"point": "saddle 2", "what": "Between the two ends of its descents, Si2–O5 forms, Si2–Si3 breaks, O5–O6 breaks, H10 moves from O1 to O8, H19 moves from O8 to O9 and H21 moves from O9 to O6.", "unstable_mode_per_cm": "297i", "that_mode_mostly_changes": ["O5–O6", "Si2–O5"], "free_energy_at_25_C_kJ_per_mol": {"ωB97M-V": 3.7, "PBE0-D3(BJ)": -2.0, "r²SCAN-D4": -28.7, "LC-ωPBE-D3(BJ)": 25.5, "CCSD(T)": 0.2, "ωB97M-V in C-PCM": -6.3}, "energy_without_thermal_terms_by_ωB97M-V_kJ_per_mol": -72.9, "centre": "Si2", "centre's_charge": 0.75, "centre's_neighbours": [{"atoms": "Si2–Si3", "group": "SiH₂(F)(O), which leaves", "length_ang": 2.439, "bond_order": 0.74, "charge": 1.01}, {"atoms": "Si2–O1", "group": "OH", "length_ang": 1.676, "bond_order": 0.73, "charge": -0.95, "hydrogen_bonds_accepted": 0, "angle_from_the_leaving_atom": 117}, {"atoms": "Si2–O5", "group": "O(O)(Si)", "length_ang": 2.659, "bond_order": 0.11, "charge": -0.57, "hydrogen_bonds_accepted": 1, "angle_from_the_leaving_atom": 39}, {"atoms": "Si2–H11", "group": "H", "length_ang": 1.501, "bond_order": 0.9, "charge": -0.19, "angle_from_the_leaving_atom": 106}, {"atoms": "Si2–H12", "group": "H", "length_ang": 1.5, "bond_order": 0.88, "charge": -0.21, "angle_from_the_leaving_atom": 116}], "other_changing_bonds": [{"atoms": "O5–O6", "length_ang": 1.582, "bond_order": 0.85}]}, {"point": "the products' complex", "molecules": "Si₂H₆O₃F⁻ + 3 H₂O", "free_energy_at_25_C_kJ_per_mol": {"ωB97M-V": -587.0, "PBE0-D3(BJ)": -560.4, "r²SCAN-D4": -577.3, "LC-ωPBE-D3(BJ)": -571.5, "CCSD(T)": -590.0, "ωB97M-V in C-PCM": -600.3}, "energy_without_thermal_terms_by_ωB97M-V_kJ_per_mol": -678.2, "centre": "Si2", "centre's_charge": 1.37, "centre's_neighbours": [{"atoms": "Si2–Si3", "group": "SiH₂(F)(O)(O), which leaves", "length_ang": 3.146, "bond_order": 0, "charge": 1.4}, {"atoms": "Si2–O1", "group": "OH", "length_ang": 1.65, "bond_order": 0.77, "charge": -0.95, "hydrogen_bonds_accepted": 0}, {"atoms": "Si2–O6", "group": "O(Si)", "length_ang": 1.629, "bond_order": 0.79, "charge": -1.03, "hydrogen_bonds_accepted": 1}, {"atoms": "Si2–H11", "group": "H", "length_ang": 1.483, "bond_order": 0.87, "charge": -0.21}, {"atoms": "Si2–H12", "group": "H", "length_ang": 1.488, "bond_order": 0.85, "charge": -0.23}]}], "barrier": {"at_25_C_kJ_per_mol": {"ωB97M-V": 27.8, "PBE0-D3(BJ)": 21.3, "r²SCAN-D4": 9.4, "LC-ωPBE-D3(BJ)": 44.3, "CCSD(T)": 29.5, "ωB97M-V in C-PCM": 27.0}, "range_over_the_methods_kJ_per_mol": 34.9, "that_range_as_percent_of_ωB97M-V's_barrier": 126, "by_ωB97M-V_it_runs": "from intermediate 1 to saddle 2", "its_parts_by_ωB97M-V_kJ_per_mol": {"energy_in_a_vacuum": 25.5, "the_continuum": 8.7, "zero_point_energy": -6.6, "thermal_enthalpy": -0.1, "minus_T_times_entropy": 0.3}, "the_same_rise_by_the_structures'_B3LYP-D4_kJ_per_mol": 24.0}, "rates": [{"celsius": 25, "barrier_by_ωB97M-V_kJ_per_mol": 27.8, "log10_of_the_rate_per_second_with_1_mol_per_L_of_etchant": {"ωB97M-V": 7.9, "PBE0-D3(BJ)": 9.1, "r²SCAN-D4": 11.1, "LC-ωPBE-D3(BJ)": 5.0, "CCSD(T)": 7.6, "ωB97M-V in C-PCM": 8.1}}, {"celsius": 80, "barrier_by_ωB97M-V_kJ_per_mol": 28.7, "log10_of_the_rate_per_second_with_1_mol_per_L_of_etchant": {"ωB97M-V": 8.6, "PBE0-D3(BJ)": 9.7, "r²SCAN-D4": 11.3, "LC-ωPBE-D3(BJ)": 6.3, "CCSD(T)": 7.0, "ωB97M-V in C-PCM": 8.9}}], "other_minima": [{"point": "intermediate 2", "what": "an intermediate with the bond whole", "molecules": "Si₂H₆O₃F⁻ + 3 H₂O", "free_energy_at_25_C_kJ_per_mol": {"ωB97M-V": 9.9, "PBE0-D3(BJ)": 7.7, "r²SCAN-D4": -0.2, "LC-ωPBE-D3(BJ)": 14.9, "CCSD(T)": 18.4, "ωB97M-V in C-PCM": 3.1}, "energy_without_thermal_terms_by_ωB97M-V_kJ_per_mol": -72.8, "centre": "Si2", "centre's_charge": 0.81, "centre's_neighbours": [{"atoms": "Si2–Si3", "group": "SiH₂(F)(O), which leaves", "length_ang": 2.355, "bond_order": 0.94, "charge": 0.85}, {"atoms": "Si2–O1", "group": "OH", "length_ang": 1.656, "bond_order": 0.77, "charge": -0.95, "hydrogen_bonds_accepted": 1, "angle_from_the_leaving_atom": 111}, {"atoms": "Si2–H11", "group": "H", "length_ang": 1.492, "bond_order": 0.9, "charge": -0.18, "angle_from_the_leaving_atom": 110}, {"atoms": "Si2–H12", "group": "H", "length_ang": 1.492, "bond_order": 0.91, "charge": -0.18, "angle_from_the_leaving_atom": 110}]}], "ways_into_side_wells": [{"from": "the reactants' complex", "to": "intermediate 2", "point": "saddle 3", "what": "Between the two ends of its descents, Si3–O6 forms and H10 moves from O5 to O1.", "unstable_mode_per_cm": "422i", "that_mode_mostly_changes": ["O5–H10", "O1–H10"], "free_energy_at_25_C_kJ_per_mol": {"ωB97M-V": 6.0, "PBE0-D3(BJ)": 2.4, "r²SCAN-D4": -7.0, "LC-ωPBE-D3(BJ)": 10.7, "CCSD(T)": 13.9, "ωB97M-V in C-PCM": -1.3}, "energy_without_thermal_terms_by_ωB97M-V_kJ_per_mol": -69.7, "note": "By ωB97M-V, with the thermal terms, it lies under a neighbouring minimum, and so is no barrier from that side.", "centre": "Si2", "centre's_charge": 0.83, "centre's_neighbours": [{"atoms": "Si2–Si3", "group": "SiH₂(F)(O), which leaves", "length_ang": 2.358, "bond_order": 0.93, "charge": 0.83}, {"atoms": "Si2–O1", "group": "OH", "length_ang": 1.64, "bond_order": 0.81, "charge": -0.98, "hydrogen_bonds_accepted": 1, "angle_from_the_leaving_atom": 111}, {"atoms": "Si2–H11", "group": "H", "length_ang": 1.495, "bond_order": 0.89, "charge": -0.19, "angle_from_the_leaving_atom": 108}, {"atoms": "Si2–H12", "group": "H", "length_ang": 1.495, "bond_order": 0.9, "charge": -0.19, "angle_from_the_leaving_atom": 109}], "other_changing_bonds": [{"atoms": "O1–H10", "length_ang": 1.148, "bond_order": 0.49}, {"atoms": "Si3–O6", "length_ang": 2.381, "bond_order": 0.19}, {"atoms": "O5–H10", "length_ang": 1.281, "bond_order": 0.36}]}], "net_reaction": {"about": "That bond's reaction with the neutral reagent, between separate molecules in the continuum with no explicit water, each at 1 mol/L but for water, which is pure. The path's own products may differ from these, as by taking up water. Against eight measured equilibria, ωB97M-V's net reactions are 28 kJ/mol (109%) too favourable for the four in which HF replaces a borate's OH, and 6 (47%) off on average for the rest.", "smiles": "OO + O[SiH2][SiH2]F >> O + O[SiH2]O[SiH2]F", "free_energy_at_25_C_kJ_per_mol": {"ωB97M-V": -570.6, "PBE0-D3(BJ)": -544.5, "r²SCAN-D4": -560.9, "LC-ωPBE-D3(BJ)": -558.0, "CCSD(T)": -581.4, "ωB97M-V in C-PCM": -572.8}, "energy_without_thermal_terms_by_ωB97M-V_kJ_per_mol": -589.7}, "other_saddles_or_held_points": {"about": "These are the structures' own B3LYP-D4 energies, with no thermal terms, above the reactants' complex. None is on the paths above.", "list": [{"between": ["intermediate 1", "an adduct"], "is_a_saddle": true, "energy_kJ_per_mol": 24.2, "changing_bonds_ang": ["Si–O 2.05", "Si–O 2.56"]}, {"between": ["intermediate 2", "an adduct"], "is_a_saddle": true, "energy_kJ_per_mol": 30.4, "changing_bonds_ang": ["Si–O 2.39", "Si–O 2.19"]}, {"between": ["intermediate 2", "intermediate 1"], "is_a_saddle": true, "energy_kJ_per_mol": 45.6, "changing_bonds_ang": ["O–H 1.29", "O–H 1.51", "O–H 1.16", "O–H 1.36", "O–H 1.04", "O–H 1.11"]}]}, "starts_in_the_search": 8780, "series": ["SiH₂(OH) bound to a substituted Si, in which what changes is the group that leaves", "SiH₂(OH)–SiH₂F with each etchant"], "structures_ang": {"the separate cluster": ["O 1.495 1.195 0.272", "Si 0.272 0.236 0.867", "Si -0.855 -0.619 -1.010", "F 0.168 -1.579 -1.859", "H 2.091 1.636 0.898", "H -0.682 1.024 1.694", "H 0.817 -0.864 1.706", "H -2.007 -1.469 -0.621", "H -1.299 0.441 -1.947"], "the reactants' complex": ["O 0.768 0.870 0.002", "Si -0.007 0.801 1.423", "Si -0.619 -1.381 2.091", "F -1.056 -1.141 3.693", "O 1.122 -1.524 -0.847", "O -0.114 -2.026 -0.293", "O -0.717 1.444 -2.090", "O -1.909 -0.980 -1.950", "O 3.052 2.195 -0.268", "H 1.084 -0.546 -0.550", "H 0.816 1.350 2.549", "H -1.266 1.615 1.423", "H 0.462 -2.386 2.228", "H -1.864 -1.975 1.546", "H -0.808 -1.684 -0.934", "H -0.140 1.288 -1.278", "H -1.288 2.191 -1.860", "H -1.896 -1.385 -2.831", "H -1.538 -0.065 -2.075", "H 2.197 1.689 -0.144", "H 3.724 1.651 0.168"], "saddle 1": ["O -0.658 0.225 -0.946", "Si -0.508 -1.325 -0.420", "Si 0.455 -1.583 1.724", "F 0.146 -3.291 1.715", "O 0.853 0.426 1.960", "O 2.137 0.888 1.490", "O -0.769 1.831 0.860", "O 1.824 1.213 -1.188", "O -1.950 0.832 -3.213", "H -0.814 1.108 -0.034", "H 0.294 -2.114 -1.406", "H -1.844 -2.001 -0.372", "H 1.917 -1.733 1.922", "H -0.402 -1.311 2.909", "H 2.035 0.975 0.501", "H -1.622 1.807 1.319", "H 0.028 1.188 1.494", "H 2.365 0.608 -1.718", "H 0.897 0.851 -1.239", "H -1.490 0.597 -2.361", "H -2.893 0.809 -2.998"], "intermediate 1": ["O 0.376 -1.470 1.050", "Si 1.833 -0.761 0.600", "Si 1.652 1.234 -0.659", "F 3.173 1.812 0.063", "O 0.091 -0.271 -2.355", "O 0.006 0.837 -1.418", "O -2.334 0.956 -0.143", "O -1.411 0.129 2.261", "O -1.268 -2.207 -0.989", "H -0.451 -0.975 -1.910", "H 2.549 -1.842 -0.136", "H 2.626 -0.521 1.845", "H 0.913 2.404 -0.091", "H 2.276 1.284 -2.013", "H -1.798 0.519 1.433", "H -2.640 1.872 -0.219", "H -0.252 -0.883 1.555", "H -1.475 0.922 -0.651", "H -0.996 0.873 2.723", "H -2.154 -1.885 -0.760", "H -0.718 -2.027 -0.187"], "saddle 2": ["O -2.171 -0.430 -0.991", "Si -1.837 -1.347 0.371", "Si -0.502 -0.293 2.119", "F 0.716 0.410 3.143", "O 0.617 -0.423 0.816", "O 2.060 0.212 0.946", "O 1.256 -1.628 -1.686", "O -0.108 0.737 -2.383", "O 1.443 2.265 -0.752", "H -1.418 -0.006 -1.468", "H -3.194 -1.576 0.972", "H -1.381 -2.710 -0.062", "H -0.787 -1.376 3.117", "H -1.405 0.894 2.245", "H 2.034 0.472 1.891", "H 0.836 -0.877 -2.152", "H 1.101 -1.396 -0.750", "H -0.324 1.207 -3.202", "H 0.428 1.369 -1.835", "H 0.925 2.913 -0.252", "H 1.712 1.583 -0.087"], "the products' complex": ["O -1.948 -1.462 0.366", "Si -1.678 -0.872 -1.151", "Si 0.214 1.630 -1.386", "F 0.713 3.329 -1.500", "O -0.450 1.937 0.151", "O -0.244 -0.106 -1.259", "O -0.821 0.167 2.194", "O 1.840 -1.562 -0.313", "O 1.590 -1.181 2.379", "H -0.358 2.864 0.419", "H -1.701 -2.059 -2.041", "H -2.769 0.061 -1.544", "H 1.641 1.236 -1.506", "H -0.662 1.836 -2.571", "H 1.733 -1.340 1.411", "H 0.052 -0.273 2.330", "H -0.646 0.859 1.510", "H 1.675 -2.483 -0.564", "H 1.081 -1.049 -0.697", "H -1.601 -0.901 1.115", "H 2.338 -0.630 2.657"], "intermediate 2": ["O 1.207 -0.686 0.979", "Si 1.897 0.793 0.696", "Si 1.480 1.506 -1.510", "F 2.704 2.682 -1.604", "O 0.091 -1.299 -1.173", "O -0.224 0.080 -1.537", "O -1.304 -0.911 2.152", "O -1.999 0.963 0.269", "O -2.031 -2.433 -0.056", "H 0.756 -1.056 0.100", "H 3.369 0.732 0.933", "H 1.363 1.788 1.671", "H 0.329 2.397 -1.793", "H 1.921 0.639 -2.626", "H -0.922 0.373 -0.879", "H -1.630 -1.581 1.506", "H -0.353 -0.822 1.909", "H -1.801 0.389 1.052", "H -1.728 1.856 0.534", "H -1.872 -3.388 -0.081", "H -1.250 -2.022 -0.541"], "saddle 3": ["O 1.147 -0.143 1.234", "Si 1.453 1.435 0.911", "Si 1.414 1.856 -1.409", "F 2.259 3.313 -1.476", "O 0.673 -1.291 -0.847", "O 0.117 -0.137 -1.539", "O -1.365 -0.900 2.027", "O -2.158 0.450 -0.234", "O -1.257 -2.914 0.074", "H 0.962 -0.752 0.279", "H 2.789 1.852 1.437", "H 0.457 2.321 1.587", "H 0.145 2.279 -2.049", "H 2.269 1.010 -2.272", "H -0.764 0.023 -1.092", "H -1.396 -1.735 1.508", "H -0.438 -0.586 1.882", "H -1.989 0.009 0.638", "H -2.949 0.015 -0.587", "H -0.825 -3.758 0.269", "H -0.544 -2.346 -0.339"]}, "run_times": ["search by a learned potential (OrbMol-v2) plus a model of solvation, 3 runs (12 to 21 atoms): 128 to 1,375 s each on 16 vCPUs (AMD EPYC).", "convergence of saddles, with the descents to their ends, by B3LYP-D4 in C-PCM water, in PySCF, 6 runs (21 atoms): 354 to 436 s each on 8 vCPUs (AMD EPYC, Intel Xeon).", "relaxation of the lowest candidates by B3LYP-D4 in C-PCM water, in PySCF, 4 runs (21 atoms): 223 to 369 s each on 8 vCPUs (AMD EPYC, Intel Xeon).", "vibrations by B3LYP-D4 in C-PCM water, in PySCF, 7 runs (21 atoms): 281 to 489 s each on 16 vCPUs (AMD EPYC).", "def2-TZVPD single points in PySCF, in four functionals in SMD water, and in ωB97M-V also in C-PCM and a vacuum, 17 runs (3 to 21 atoms): 18 to 494 s each on 4 vCPUs (AMD EPYC, Intel Xeon).", "search by a learned potential (OrbMol-v2) plus a model of solvation, 4 runs (3 to 10 atoms): 10 to 276 s each on 4 vCPUs (AMD EPYC).", "relaxation of the lowest candidates by B3LYP-D4 in C-PCM water, in PySCF, 6 runs (3 to 12 atoms): 17 to 159 s each on 4 vCPUs (AMD EPYC).", "vibrations by B3LYP-D4 in C-PCM water, in PySCF, 6 runs (3 to 12 atoms): 7 to 170 s each on 4 vCPUs (AMD EPYC).", "search by a learned potential (OrbMol-v2) plus a model of solvation, with no result as it stopped with an error: 42 s on 16 vCPUs (Intel Xeon)."]}